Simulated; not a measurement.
{"formula": "Zn3Ga2Al", "space_group": "P6_3/mmc", "property": "orbital make-up of the electronic states", "method": {"name": "r²SCAN, with Löwdin's projections of the states", "program": "our DFT code", "known_error": "In our tests on 61 crystals, our DFT code and VASP agreed within 0.05 eV on a centre and 1 point on a share nine times in ten, but another choice of orbitals often changes a share by 10 to 60% of itself, and typically moves a centre by 0.1 eV, or by 0.3 for an early metal's d and 0.7 for a metal's p."}, "notes": ["Our DFT code projects the states on free atoms' orbitals, made orthogonal by Löwdin's method, and our own script averages over energy, so counts and shares are approximate.", "A shell's centre is the mean energy of the middle 80% of its filled states, over all its element's atoms, and its marks are the means around their 10% and 90% points. Its count includes its share of the bonds, so a formally empty shell has one too.", "In our tests against measurement (in arXiv:1505.05245 and arXiv:2007.11150), r²SCAN put the d states of Zn and Cd 1.6 to 3.2 eV too high.", "Energies are from the Fermi level, and states are counted down to −17 eV. A shell may have gaps between its marks, so its centre is a mean and needn't be a level. Weight in a distant band can pull a mark far out, and the centre too.", "Densities of states are of both spins, and are converged to about 5%, except beside narrow peaks and in dips. Those at the Fermi level are averaged over about 0.1 eV, so beside a steep edge they take in its tail."], "caution": "Some of these results are doubtful; see the notes after them.", "values": {"filled_shells": {"Zn 3d": {"electrons_per_atom": 10.0, "centre_eV": -7.86, "lower_mark_eV": -8.3, "upper_mark_eV": -7.4}, "Ga 4s": {"electrons_per_atom": 1.3, "centre_eV": -5.95, "lower_mark_eV": -10.7, "upper_mark_eV": -1.2}, "Ga 4p": {"electrons_per_atom": 2.4, "centre_eV": -4.61, "lower_mark_eV": -9.4, "upper_mark_eV": -0.9}, "Al 3p": {"electrons_per_atom": 2.6, "centre_eV": -4.56, "lower_mark_eV": -8.8, "upper_mark_eV": -0.9}}, "states_at_the_fermi_level_per_eV_per_atom": 0.33, "mean_states_per_eV_per_atom_in_ranges_from_the_fermi_level": {"−1.5 to 0 eV": 0.31, "−0.3 to 0 eV": 0.34, "0 to 0.3 eV": 0.31, "0 to 1.5 eV": 0.33}, "shares_at_the_fermi_level_percent": {"Ga 4p": 31, "Al 3p": 13, "Ga 4s": 10, "Zn 3d": 2, "the rest": 43}, "states_at_the_fermi_level_per_eV_per_atom_of_its_element": {"Zn 3d": 0.013, "Ga 4s": 0.1, "Ga 4p": 0.31, "Al 3p": 0.26}}, "structure": {"cell": {"a": 2.797, "c": 27.89}, "sites": [["Zn", "2a", 0, 0, 0], ["Zn", "4f", "1/3", "2/3", 0.1677], ["Ga", "4f", "1/3", "2/3", 0.5836], ["Al", "2b", 0, 0, 0.25]], "relaxed_in": "r²SCAN", "starting_structure": "a calculated one from the Alexandria database"}, "ground_state": {"method": "r²SCAN", "program": "our DFT code", "energy_above_hull_meV_per_atom": 95, "magnetic_order": "none"}, "notes_on_the_results": {"notes": ["Within 1.5 eV of the Fermi level the density of states, per eV and atom and averaged over about 0.1 eV, is highest (0.36) at +0.90 eV. Within 1.5 eV of the Fermi level it is lowest (0.26) at −0.65 eV.", "The rest of the states lies in shells that aren't named, such as most elements' outer s, or in no orbital, as between the atoms. At the Fermi level it is so large that the named shells are a poor description. Most metals' empty p shells aren't projected on, so their neighbours' counts and shares take in part of that weight."]}, "run_times": {"this_property": ["Our DFT code, r²SCAN single point with density of states (12 atoms, 675 k-points, 2,187-point k-mesh for the density of states): 24 s on 16 vCPUs (Intel Xeon)."]}}